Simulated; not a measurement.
{"material": "amorphous SiO₂/largely crystalline HfO₂ with an oxide layer of Nb", "family": "dipole layers between amorphous silica and largely crystalline hafnia", "design": {"dopant": "Nb", "codopant": null, "share": 50}, "added_cations_1e14_per_cm2": {"Nb": 7.26}, "method": "Learned potentials made this structure. NEP89 quenched the two films, and PET-MAD relaxed them, and then, with every mass set to 25 u, melted the middle of the stack at 5000 K, held it at 3200 K for 4.5 ps, cooled it to 1400 K in 9 ps and then to 100 K, and relaxed it. r²SCAN at 500 eV (PAW, Γ point, dipole correction) then relaxed it for up to 12 steps, towards 0.12 eV/Å. Atoms tagged 0 stayed where the potentials put them, and those tagged 2 moved as one body. The undoped stacks' and crystalline oxides' values were calculated beforehand in the DFT code, with the same PAW files. A threshold shift is the vacuum step of a blank, which is the same stack with a layer of HfO₂, less this stack's.", "check_against_measurements": "This method missed its check: for six elements, differences between mean shifts were 0.32 V off, where 0.25 was allowed and predicting no change gives 0.44. That supports a large change's direction, and not its size. The other quantities are unchecked. No measured shift was compared for Nb.", "limits": "There is no silicon channel, gate metal or fixed charge, and the layer was put at the interface by hand. The potentials have no explicit long-range electrostatics. PET-MAD's energies favour large dipoles more than r²SCAN's do, so it probably exaggerates differences between layers. The slab's free faces can set its gap. The melt's height is fixed by an assumed volume for each oxide, which the added thickness mostly repeats.", "note": "This is one small glass. Its step scatters from glass to glass by 0.6 to 1.2 V, depending on the layer, so only the mean of many is a prediction. A state's shares are as the DFT code divides it among the atoms, and another division would give other shares.", "zero_of_the_shifts": "The blank only adds HfO₂ to HfO₂, which should shift nothing, yet its vacuum step lies 0.26 ± 0.05 V from that of the stack with no layer, for an unknown cause. So the zero of these shifts is unsure by about that much, and those from the blank were mostly more negative than the measured ones. This layer's mean shift is negative from the blank and positive from the stack with no layer, so the calculation doesn't show which way it moves a threshold.", "threshold_shift_of_all_cells_V": {"mean": -0.194, "standard_error": 0.054, "cells": 128, "mean_from_the_stack_with_no_layer": 0.071}, "r2SCAN": {"vacuum_step_hafnia_less_silica_eV": -0.821, "slab_gap_eV": 2.992, "highest_filled_state_shares": {"Si": 0.0, "O": 0.95, "Hf": 0.04, "Nb": 0.01}, "lowest_empty_state_shares": {"Si": 0.01, "O": 0.31, "Hf": 0.02, "Nb": 0.67}, "threshold_shift_V": 0.2, "largest_force_left_eV_per_angstrom": 0.144, "dopants": {"Nb": {"effective_coordination_number": 4.81, "oxygen_bond_angstrom": 1.931, "share_of_its_oxygens_on_Si": 0.34, "share_of_its_oxygens_on_Hf": 0.51}}, "Si_O_Si_bridges": 42, "oxygens_on_one_Si": 12, "O_O_bonds": 0}, "structure_from_the_learned_potentials": {"cell_angstrom": [10.5, 10.5, 30.0], "elements": "Si O O Si Si O O O O Si O O O Si O Si O Si O O O O Si O Si Si Si Si O O Si O O O Si Si Si Si O O O O Si O O O Si O O O O O O O O Si O O O O O O O O O Si O Si O Si O Si O O O Hf O O Hf O Hf Hf Hf O O Hf Hf O Hf O O O Hf O Hf O O O O O Hf Hf O O Hf O Hf O O O O O O Hf Hf O O Hf O O O O O Hf O Hf O O O Hf O Hf O O O Hf Hf O O Hf O O O O Nb Nb O O O O O O O O O O O O Nb Nb Nb Nb O O Nb O O O Nb O O O", "tags": "0111101011101010110111000111001100110100100001010011111111011110001000012122112121212112222112111121222122111121111221221211222222122112121121211111111111111111111111111111", "positions_angstrom": [[6.169, 8.598, 8.53], [0.679, 10.258, 11.531], [9.761, 3.147, 9.784], [9.69, 9.957, 11.014], [7.133, 2.572, 14.299], [3.147, 6.063, 6.771], [10.382, 5.668, 10.411], [7.966, 6.501, 6.027], [5.23, 8.511, 9.921], [8.975, 7.23, 13.838], [1.568, 6.852, 16.435], [3.481, 0.656, 8.19], [6.04, 3.478, 13.575], [1.668, 5.991, 7.461], [10.398, 7.546, 13.14], [1.436, 3.488, 6.162], [2.056, 0.137, 13.699], [2.015, 9.429, 14.785], [7.749, 8.847, 8.721], [2.367, 8.059, 13.943], [5.161, 0.762, 10.235], [1.897, 6.945, 11.623], [9.06, 3.06, 6.507], [9.16, 4.525, 7.152], [2.323, 1.757, 8.378], [9.688, 4.29, 10.901], [7.277, 5.962, 11.567], [1.488, 5.98, 10.395], [2.502, 4.258, 5.148], [5.231, 5.897, 5.371], [8.606, 7.706, 9.463], [7.469, 6.837, 10.236], [0.892, 1.212, 8.9], [1.892, 6.64, 8.94], [4.853, 9.786, 10.901], [1.426, 7.002, 13.171], [6.396, 6.218, 6.514], [2.099, 0.304, 12.073], [6.425, 4.864, 7.452], [9.197, 1.808, 7.541], [8.416, 8.563, 14.549], [5.918, 7.503, 7.37], [6.14, 3.351, 6.875], [2.119, 2.193, 6.826], [5.834, 2.175, 7.944], [3.069, 2.79, 9.37], [3.899, 4.96, 5.798], [3.312, 9.905, 11.44], [10.445, 3.09, 5.567], [4.702, 3.563, 6.126], [4.206, 6.499, 16.119], [2.212, 1.884, 11.684], [8.178, 4.618, 11.376], [9.205, 5.821, 14.628], [5.783, 5.542, 11.93], [2.912, 3.157, 10.939], [4.269, 3.458, 11.726], [9.176, 0.596, 9.968], [7.493, 2.953, 5.992], [2.117, 4.552, 10.792], [5.857, 9.607, 12.167], [9.714, 8.474, 10.341], [1.002, 8.361, 18.926], [9.209, 6.753, 8.358], [0.376, 6.528, 6.54], [5.028, 0.92, 8.609], [8.594, 9.918, 12.216], [9.854, 1.72, 9.023], [5.696, 10.062, 8.109], [9.309, 6.097, 6.91], [1.32, 4.409, 7.521], [4.958, 4.44, 12.818], [7.363, 10.223, 23.034], [2.059, 8.797, 21.235], [2.109, 2.487, 24.799], [5.613, 3.859, 23.324], [7.599, 3.744, 19.148], [1.396, 5.591, 14.034], [3.865, 6.442, 24.427], [2.09, 1.028, 21.158], [2.112, 3.857, 23.326], [5.394, 10.104, 19.178], [9.112, 9.109, 23.327], [5.738, 1.121, 20.604], [5.615, 5.297, 24.85], [7.483, 2.359, 20.728], [0.376, 7.326, 20.706], [7.361, 7.697, 22.842], [0.365, 6.444, 24.427], [0.36, 7.696, 22.842], [9.112, 7.738, 24.8], [5.472, 8.876, 21.157], [2.1, 10.066, 19.691], [5.614, 0.047, 24.85], [2.102, 4.799, 19.49], [5.498, 3.96, 17.633], [0.67, 3.198, 19.112], [5.371, 1.15, 17.512], [2.11, 7.737, 24.802], [0.349, 0.548, 19.344], [2.112, 9.108, 23.328], [7.364, 6.444, 24.426], [3.857, 7.696, 22.843], [0.681, 9.286, 15.677], [0.363, 1.194, 24.424], [0.362, 10.222, 23.036], [0.313, 2.133, 20.798], [8.962, 6.457, 20.65], [2.136, 3.594, 21.192], [2.105, 6.275, 20.988], [0.359, 2.446, 22.84], [3.775, 8.792, 19.222], [2.045, 4.492, 17.236], [8.9, 5.491, 18.758], [7.189, 7.537, 20.689], [9.112, 0.047, 24.85], [3.856, 2.446, 22.841], [5.574, 4.884, 19.418], [0.364, 4.973, 23.037], [2.113, 0.046, 24.851], [3.648, 0.751, 19.261], [5.61, 2.489, 24.796], [3.84, 5.923, 19.2], [3.851, 7.413, 20.725], [2.115, 5.296, 24.852], [3.863, 1.195, 24.425], [9.11, 2.489, 24.796], [3.863, 4.972, 23.037], [5.61, 7.738, 24.798], [9.113, 3.86, 23.324], [9.385, 8.927, 20.965], [7.363, 1.195, 24.423], [3.862, 10.222, 23.037], [9.183, 3.532, 21.233], [3.71, 3.322, 19.186], [5.612, 9.11, 23.326], [3.862, 2.1, 20.799], [7.358, 2.448, 22.84], [5.629, 3.62, 21.093], [0.768, 2.776, 17.153], [9.114, 5.297, 24.85], [9.032, 1.042, 21.003], [7.364, 4.974, 23.034], [5.588, 6.339, 21.014], [8.053, 2.588, 17.435], [7.188, 9.676, 13.479], [3.289, 9.548, 15.814], [7.815, 6.944, 12.741], [9.523, 1.653, 16.886], [10.486, 3.865, 12.261], [3.809, 3.565, 15.696], [3.922, 5.194, 13.78], [2.415, 1.746, 17.119], [7.27, 9.191, 19.481], [6.989, 2.658, 15.894], [9.264, 4.081, 17.265], [5.674, 8.92, 17.4], [5.819, 8.708, 14.578], [0.307, 7.966, 17.134], [4.204, 2.552, 17.375], [10.137, 4.238, 14.066], [4.736, 8.352, 16.01], [7.795, 1.22, 18.852], [0.372, 5.831, 19.224], [2.92, 5.219, 15.558], [9.447, 9.463, 17.835], [7.026, 6.308, 18.959], [9.332, 6.869, 17.317], [8.998, 10.153, 19.435], [0.74, 3.321, 15.151], [8.63, 3.102, 13.992], [7.046, 0.959, 13.99]]}, "structure_after_r2SCAN": {"cell_angstrom": [10.5, 10.5, 30.0], "elements": "Si O O Si Si O O O O Si O O O Si O Si O Si O O O O Si O Si Si Si Si O O Si O O O Si Si Si Si O O O O Si O O O Si O O O O O O O O Si O O O O O O O O O Si O Si O Si O Si O O O Hf O O Hf O Hf Hf Hf O O Hf Hf O Hf O O O Hf O Hf O O O O O Hf Hf O O Hf O Hf O O O O O O Hf Hf O O Hf O O O O O Hf O Hf O O O Hf O Hf O O O Hf Hf O O Hf O O O O Nb Nb O O O O O O O O O O O O Nb Nb Nb Nb O O Nb O O O Nb O O O", "tags": "0111101011101010110111000111001100110100100001010011111111011110001000012122112121212112222112111121222122111121111221221211222222122112121121211111111111111111111111111111", "positions_angstrom": [[6.169, 8.598, 8.53], [0.753, 10.268, 11.5], [9.752, 3.129, 9.827], [9.751, 9.96, 11.015], [7.259, 2.594, 14.309], [3.147, 6.063, 6.771], [10.438, 5.645, 10.412], [7.966, 6.501, 6.027], [5.268, 8.532, 9.941], [9.056, 7.26, 13.855], [1.94, 7.069, 16.453], [3.481, 0.656, 8.19], [6.15, 3.396, 13.487], [1.668, 5.991, 7.461], [10.48, 7.596, 13.168], [1.436, 3.488, 6.162], [2.151, 0.189, 13.687], [2.175, 9.483, 14.78], [7.749, 8.847, 8.721], [2.475, 8.113, 13.915], [5.193, 0.784, 10.227], [1.94, 6.949, 11.638], [9.06, 3.06, 6.507], [9.16, 4.525, 7.152], [2.323, 1.757, 8.378], [9.753, 4.28, 10.954], [7.345, 5.986, 11.613], [1.534, 5.986, 10.41], [2.502, 4.258, 5.148], [5.231, 5.897, 5.371], [8.613, 7.712, 9.468], [7.496, 6.826, 10.251], [0.892, 1.212, 8.9], [1.892, 6.64, 8.94], [4.926, 9.814, 10.927], [1.502, 7.042, 13.198], [6.396, 6.218, 6.514], [2.166, 0.323, 12.062], [6.425, 4.864, 7.452], [9.197, 1.808, 7.541], [8.502, 8.59, 14.574], [5.918, 7.503, 7.37], [6.14, 3.351, 6.875], [2.119, 2.193, 6.826], [5.834, 2.175, 7.944], [3.087, 2.808, 9.338], [3.899, 4.96, 5.798], [3.384, 9.92, 11.454], [10.445, 3.09, 5.567], [4.702, 3.563, 6.126], [4.477, 6.543, 16.127], [2.277, 1.899, 11.653], [8.261, 4.649, 11.459], [9.273, 5.821, 14.585], [5.857, 5.554, 11.997], [2.98, 3.172, 10.916], [4.354, 3.462, 11.675], [9.203, 0.57, 9.952], [7.493, 2.953, 5.992], [2.212, 4.579, 10.785], [5.956, 9.67, 12.173], [9.729, 8.474, 10.344], [1.381, 8.871, 18.876], [9.209, 6.753, 8.358], [0.376, 6.528, 6.54], [5.028, 0.92, 8.609], [8.702, 9.962, 12.251], [9.854, 1.72, 9.023], [5.696, 10.062, 8.109], [9.309, 6.097, 6.91], [1.32, 4.409, 7.521], [5.05, 4.388, 12.812], [7.634, 10.705, 23.003], [2.316, 9.326, 21.187], [2.38, 2.969, 24.769], [5.884, 4.341, 23.294], [7.98, 4.122, 19.247], [1.489, 5.656, 14.1], [4.136, 6.924, 24.396], [2.346, 1.538, 21.053], [2.384, 4.339, 23.296], [5.745, 10.506, 19.171], [9.383, 9.591, 23.296], [5.95, 1.526, 20.705], [5.886, 5.779, 24.82], [7.697, 2.73, 20.74], [0.68, 7.878, 20.643], [7.632, 8.179, 22.812], [0.636, 6.926, 24.396], [0.631, 8.178, 22.812], [9.383, 8.22, 24.769], [5.782, 9.269, 21.128], [2.38, 10.594, 19.596], [5.885, 0.529, 24.819], [2.348, 5.259, 19.421], [6.008, 3.713, 17.957], [0.707, 3.816, 19.118], [5.459, 1.125, 17.294], [2.381, 8.219, 24.771], [0.599, 1.106, 19.216], [2.383, 9.59, 23.298], [7.635, 6.926, 24.395], [4.128, 8.178, 22.813], [0.849, 9.367, 15.693], [0.634, 1.676, 24.394], [0.634, 10.704, 23.006], [0.528, 2.638, 20.777], [9.306, 6.924, 20.585], [2.376, 4.1, 21.142], [2.372, 6.76, 20.9], [0.63, 2.927, 22.81], [4.057, 9.302, 19.25], [2.108, 4.693, 17.164], [9.254, 5.802, 18.75], [7.48, 7.904, 20.649], [9.384, 0.529, 24.82], [4.127, 2.927, 22.81], [5.84, 5.259, 19.375], [0.635, 5.455, 23.006], [2.384, 0.528, 24.82], [4.014, 1.268, 19.228], [5.881, 2.971, 24.765], [4.132, 6.343, 19.128], [4.134, 7.87, 20.692], [2.386, 5.778, 24.821], [4.134, 1.677, 24.394], [9.381, 2.971, 24.765], [4.134, 5.454, 23.006], [5.881, 8.22, 24.768], [9.384, 4.341, 23.294], [9.714, 9.458, 20.858], [7.634, 1.677, 24.392], [4.133, 10.703, 23.006], [9.45, 3.998, 21.253], [3.873, 3.776, 19.106], [5.883, 9.591, 23.295], [4.12, 2.607, 20.777], [7.629, 2.93, 22.809], [5.844, 4.07, 21.056], [0.824, 2.905, 17.287], [9.385, 5.779, 24.82], [9.292, 1.513, 20.907], [7.635, 5.456, 23.004], [5.857, 6.741, 20.947], [8.029, 3.024, 17.492], [7.29, 9.711, 13.509], [3.446, 9.626, 15.805], [7.893, 7.019, 12.741], [9.539, 1.921, 17.141], [10.611, 3.886, 12.29], [4.072, 3.718, 15.955], [4.007, 5.072, 13.825], [2.503, 1.897, 17.291], [7.564, 9.534, 19.438], [7.087, 2.871, 15.87], [9.292, 4.412, 17.156], [5.854, 8.972, 17.474], [5.934, 8.768, 14.621], [0.626, 8.115, 17.208], [4.362, 2.579, 17.464], [10.255, 4.244, 14.111], [4.901, 8.439, 16.093], [7.751, 1.524, 18.875], [0.712, 6.471, 19.009], [3.088, 5.361, 15.618], [9.744, 9.68, 17.873], [7.354, 6.596, 18.929], [9.583, 7.111, 17.195], [9.246, 10.62, 19.297], [0.799, 3.315, 15.251], [8.762, 3.092, 13.975], [7.159, 0.97, 14.092]]}, "run_times": ["melt and quench of 2 cells with the learned potential PET-MAD, 64 runs (172 atoms): 2,460 to 5,323 s each on 4 vCPUs (AMD EPYC, Intel Xeon).", "r²SCAN relaxation, 128 runs (172 atoms): 103 to 619 s each on 16 vCPUs (AMD EPYC, Intel Xeon).", "HSE06 single point, 4 runs (172 atoms): 422 to 573 s each on 16 vCPUs (AMD EPYC)."]}